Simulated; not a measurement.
{"film": "amorphous Ge₂As₃Se₅", "guest": "Ta", "charge": "0", "method": "Plane-wave PAW DFT in our DFT code, at Γ, in fixed periodic cells with one added atom of the guest. Many starts were proposed by a learned potential, and r²SCAN found every structure here, with a cutoff of 330 eV, coarse grids and a held total spin. Energies are single points at those structures, with a free spin and the program's search for lower electronic states, in r²SCAN, r²SCAN+rVV10 and PBEsol at 570 eV, and in HSE06 and DD-PBE0 at 510 eV. (The cutoffs are smooth, and the program's warnings quote their upper ends, 10% higher.) Another method may prefer another site, spin or path than r²SCAN's. DD-PBE0 is PBE0 with 1/ε∞ of exact exchange, here 0.14. A full shell with a wide gap was tested for a magnetic state only in r²SCAN. There is no spin–orbit coupling, and no thermal or zero-point term. A cell's highest filled and lowest empty Kohn–Sham levels are given where they lie at the guest, shifted for its images, which can put them outside the gap.", "cells": "The film is modelled by 6 periodic cells, with no surface, which were chosen from 10 for a low energy and a wide gap. First a learned NEP potential quenched them from the melt at a median rate of about 0.5 K/ps under 0.3 GPa, and the learned PET-MAD-S 1.6 annealed those. r²SCAN, in an earlier build of our DFT code, then aged each by keeping whichever of over 100 local disturbances lowered it, and r²SCAN+rVV10 relaxed it to zero stress. This record uses 2 of them.", "check_against_measurements": "This film and charge haven't been checked. In the method's main check, which it missed, singly charged ions' barriers in SiO₂ and As₂Se₃ were about a quarter too low. Six looser comparisons were from 56% too low to 31% too high, and four disputed or doubtful measurements were missed by factors of 2 to 9.", "known_errors": "Cells' barriers scatter by a median 21% of their mean. A missed chain leaves a barrier too high, and a missed site too low. Searched twice as hard from another seed, 11 barriers under 2.8 eV moved by a mean of 7% (37% at worst). Higher ones are usually too high: 11 moved by a mean of 12% (39% at worst), mostly downwards. The RPA, at r²SCAN's structures, differed from 113 full shells' barriers by a mean of 4%, and VASP's r²SCAN from 14 barriers by 1%. In cells four times as large, 9 barriers at charge +1 moved by a mean of 1.4%, and 3 other saddles weren't found again. Real films have rarer and deeper traps, and other defects, than a few small cells do.", "film_alone": {"atoms_in_a_cell": {"As": 30, "Ge": 20, "Se": 50}, "density_g_per_cm3": 4.48, "r²SCAN_permittivity_at_Γ_as_a_median_of_three_cells": {"static": 9.21, "optical": 6.99}, "gap_at_Γ_eV": {"r²SCAN": 1.32, "r²SCAN+rVV10": 1.31, "PBEsol": 1.06, "HSE06": 1.78, "DD-PBE0": 1.85}, "flaws_summed_over_these_cells": {"As with 4 bonds": 1, "Ge with 3 bonds": 2, "Ge with 2 bonds": 2, "Se with 3 bonds": 3, "Se with 1 bonds": 2}}, "definitions": "A cell's barrier is the highest top on the lowest chain of hops found that takes the guest from its lowest site to a site at least 10 Å away, and counts from the lowest site. The search, in r²SCAN, pulled the guest from the low sites in many directions, ran elastic bands between some of them, converged the saddles that mattered, and relaxed to both sides of each. The other methods were run only at the first site and r²SCAN's one or two highest tops, so they can miss their own highest. It's that atom's own barrier, with no field and no other defect. The charge is the whole cell's, and the barrier has no correction for its images. The film's strain energy is that of its atoms as they stand, with the guest taken away, over the untouched film. Its lasting change compares the last site with the first, each emptied and relaxed. Two of the film's atoms count as bonded up to 0.33 Å over their covalent radii's sum, unless both are Si, Ge, B or P and they share two or more N, O or C neighbours. A bond is listed as broken or made only if their distance also changes by over 0.5 Å, and a metal's contacts with metals, Si or Ge aren't listed.", "mean_barrier_eV": {"r²SCAN": 3.19, "r²SCAN+rVV10": 3.12, "PBEsol": 2.42, "HSE06": 3.32, "DD-PBE0": 3.01}, "methods_spread_percent_of_r²SCAN's": 28, "methods_agree_on_the_cells'_order": true, "rates": {"about": "log₁₀ of the rate a second of such a move, from each method's mean barrier, with an assumed prefactor of 10¹³ a second, no field, and the film and the charge unchanged. An error of 0.2 eV is 1.5 powers of ten at 400 °C.", "100 °C": {"r²SCAN": -30.1, "r²SCAN+rVV10": -29.1, "PBEsol": -19.7, "HSE06": -31.8, "DD-PBE0": -27.7, "r²SCAN's_slowest_and_fastest_cells": [-35.9, -24.2]}, "400 °C": {"r²SCAN": -10.9, "r²SCAN+rVV10": -10.4, "PBEsol": -5.1, "HSE06": -11.9, "DD-PBE0": -9.5, "r²SCAN's_slowest_and_fastest_cells": [-14.1, -7.6]}}, "by_cell": {"cell 1": {"search": "5 paths that a learned potential proposed, 139 pulls (44 of them drawing together atoms of the film that had lost a bond) and 13 bands met 181 sites and 28 converged saddles, in 16,636 force calls, of which the last 4,575 gained little or nothing.", "barrier_eV": {"r²SCAN": 2.76, "r²SCAN+rVV10": 2.69, "PBEsol": 1.94, "HSE06": 2.8, "DD-PBE0": 2.54}, "r²SCAN": {"lowest_site": {"film's_bonds_changed": {"broken": {"As–Se": 1, "Ge–Se": 3}, "made": {"As–Ge": 1}}, "neighbours_Å": "Se 2.44, Se 2.53, Se 2.58, Se 2.66, Se 2.68, Ge 2.73", "guest's_Bader_charge_e": 1.83, "cell's_moment_μB": 1.0, "film's_strain_energy_eV": 5.62, "atoms_within_3.6_Å_of_the_guest_xyz": "Se 0.31 -1.49 1.90; Se 0.09 -1.45 -2.07; Se 2.57 -0.06 -0.12; Se -2.64 -0.08 -0.33; Se -1.19 1.79 1.59; Ge 0.78 2.44 -0.95; Ge -1.68 -0.32 2.98; Ge -2.25 -1.35 -2.23"}, "highest_top": {"distance_from_the_lowest_site_Å": 5.0, "film's_bonds_changed_since_then": {"broken": {"As–Ge": 1, "Ge–Se": 1}, "made": {"As–Se": 1, "Ge–Se": 2}}, "neighbours_Å": "Se 2.48, Se 2.63, Se 2.74, Se 2.77, Se 2.86, Se 2.94, Ge 2.98, Ge 3.01", "guest's_Bader_charge_e": 1.66, "cell's_moment_μB": 1.0, "guest's_Hirshfeld_moment_μB": 0.05, "film's_strain_energy_eV": 5.13, "atoms_within_3.6_Å_of_the_guest_xyz": "Se 1.63 -1.86 0.14; Se -1.30 -1.45 -1.78; Se -1.83 1.93 -0.65; Se 1.27 0.44 -2.43; Se -2.11 -1.68 0.97; Se -0.62 1.50 2.45; Ge -0.10 -0.87 2.84; Ge 2.70 1.28 0.34"}, "hops": [{"top_eV": 1.89, "neighbours_at_the_top_Å": "Se 2.43, Se 2.53, Ge 2.60, Se 2.72, As 2.72, Se 3.03, Ge 3.29", "next_site_eV": 1.43, "neighbours_there_Å": "Se 2.53, Se 2.59, Ge 2.66, Se 2.72, Se 2.75, Se 2.79, As 2.85", "guest_moves_Å": 4.1, "film's_largest_move_Å": 2.7, "lesser_sites_passed": 5}, {"top_eV": 2.76, "neighbours_at_the_top_Å": "Se 2.48, Se 2.63, Se 2.74, Se 2.77, Se 2.86, Se 2.94, Ge 2.98, Ge 3.01", "next_site_eV": 1.24, "neighbours_there_Å": "Se 2.43, Se 2.51, Se 2.51, Se 2.57, Ge 2.84", "guest_moves_Å": 2.5, "film's_largest_move_Å": 1.3, "lesser_sites_passed": 3}, {"top_eV": 2.59, "neighbours_at_the_top_Å": "Se 2.32, Se 2.52, Se 2.60, Ge 2.64, Se 2.69, Se 3.21", "next_site_eV": 0.96, "neighbours_there_Å": "Se 2.52, Ge 2.61, Se 2.61, Se 2.65, Se 2.71, As 2.73, Se 2.78", "guest_moves_Å": 2.2, "film's_largest_move_Å": 1.9, "lesser_sites_passed": 5}, {"top_eV": 1.98, "neighbours_at_the_top_Å": "Se 2.28, Se 2.49, Se 2.52, Ge 2.54", "next_site_eV": 0.67, "neighbours_there_Å": "Se 2.35, Se 2.60, Ge 2.67, As 2.69, Se 2.69, Se 2.83, Se 3.06", "guest_moves_Å": 3.1, "film's_largest_move_Å": 2.3, "lesser_sites_passed": 3}, {"top_eV": 1.55, "neighbours_at_the_top_Å": "Se 2.31, Se 2.46, Se 2.60, Ge 2.71, As 2.75, Se 3.40", "next_site_eV": 1.06, "neighbours_there_Å": "Se 2.29, Se 2.52, Se 2.60, Se 2.63, As 2.66", "guest_moves_Å": 2.6, "film's_largest_move_Å": 1.2, "lesser_sites_passed": 2}, {"top_eV": 2.56, "top_is": "the highest point of a pull or a band, as no saddle converged", "neighbours_at_the_top_Å": "Se 2.31, Se 2.49, Se 2.59, Se 2.72, As 2.97", "next_site_eV": 2.09, "neighbours_there_Å": "Se 2.64, Se 2.64, Se 2.65, As 2.73, As 2.77, Se 2.78, Se 2.80, As 2.91", "guest_moves_Å": 2.6, "film's_largest_move_Å": 2.4, "lesser_sites_passed": 1}], "film's_bonds_changed_at_the_end": {"broken": {"As–Ge": 2, "As–Se": 1, "Ge–Se": 3}, "made": {"As–Ge": 1, "As–Se": 1, "Ge–Se": 4}}, "lasting_change_in_the_film_eV": 0.79}}, "cell 2": {"search": "3 paths that a learned potential proposed, 247 pulls (90 of them drawing together atoms of the film that had lost a bond) and 14 bands met 254 sites and 10 converged saddles, in 21,664 force calls, of which the last 7,606 gained little or nothing.", "barrier_eV": {"r²SCAN": 3.62, "r²SCAN+rVV10": 3.56, "PBEsol": 2.91, "HSE06": 3.83, "DD-PBE0": 3.48}, "r²SCAN": {"lowest_site": {"film's_bonds_changed": {"broken": {"As–Se": 4, "Ge–Se": 1}, "made": {"As–As": 1, "Ge–Se": 1}}, "neighbours_Å": "Se 2.44, Se 2.46, As 2.60, As 2.65, Se 2.70, Se 2.76", "guest's_Bader_charge_e": 1.72, "cell's_moment_μB": 1.0, "guest's_Hirshfeld_moment_μB": 0.01, "film's_strain_energy_eV": 4.12, "atoms_within_3.6_Å_of_the_guest_xyz": "Se -0.42 2.38 0.40; Se 1.17 -0.24 -2.16; As -2.23 -0.99 -0.91; As 1.27 0.37 2.30; Se 1.76 -1.99 0.53; Se -0.73 -1.09 2.43"}, "highest_top": {"distance_from_the_lowest_site_Å": 5.8, "film's_bonds_changed_since_then": {"broken": {"As–As": 1, "Ge–Se": 2}, "made": {"As–Ge": 1, "As–Se": 4, "Ge–Se": 1}}, "neighbours_Å": "Se 2.47, Se 2.53, Se 2.54, Se 2.61, As 2.63", "guest's_Bader_charge_e": 1.52, "cell's_moment_μB": 1.0, "guest's_Hirshfeld_moment_μB": 1.09, "film's_strain_energy_eV": 3.39, "atoms_within_3.6_Å_of_the_guest_xyz": "Se -1.85 1.61 0.30; Se -0.62 -0.33 -2.43; Se 1.33 1.13 1.85; Se 0.02 -2.54 0.59; As 2.62 0.20 -0.06"}, "hops": [{"top_eV": 1.54, "top_is": "the highest point of a pull or a band, as no saddle converged", "neighbours_at_the_top_Å": "As 2.40, Se 2.45, Se 2.52, Se 2.59, Se 2.81", "next_site_eV": 1.38, "neighbours_there_Å": "As 2.39, Se 2.45, Se 2.52, Se 2.55, Se 2.77", "guest_moves_Å": 2.5, "film's_largest_move_Å": 2.2, "lesser_sites_passed": 2}, {"top_eV": 3.35, "top_is": "the highest point of a pull or a band, as no saddle converged", "neighbours_at_the_top_Å": "Se 2.39, As 2.53, Se 2.63, Se 2.64, Se 2.72, Se 3.03, Se 3.35", "next_site_eV": 2.59, "neighbours_there_Å": "Se 2.42, Se 2.50, Se 2.61, Se 2.66, Se 2.73, Se 2.84", "guest_moves_Å": 3.4, "film's_largest_move_Å": 2.2, "lesser_sites_passed": 3}, {"top_eV": 3.62, "neighbours_at_the_top_Å": "Se 2.47, Se 2.53, Se 2.54, Se 2.61, As 2.63", "next_site_eV": 2.51, "neighbours_there_Å": "Se 2.28, Se 2.42, Ge 2.65, As 2.67, Se 2.71, Se 2.92", "guest_moves_Å": 2.0, "film's_largest_move_Å": 1.5}, {"top_eV": 3.02, "top_is": "the highest point of a pull or a band, as no saddle converged", "neighbours_at_the_top_Å": "Se 2.41, Se 2.46, Ge 2.63, As 2.67, Se 2.71, Se 2.81, Se 2.86", "next_site_eV": 2.28, "neighbours_there_Å": "Se 2.42, Ge 2.61, Se 2.61, As 2.66, Se 2.67, Se 2.77, Se 2.85", "guest_moves_Å": 1.7, "film's_largest_move_Å": 1.2}, {"top_eV": 3.28, "top_is": "the highest point of a pull or a band, as no saddle converged", "neighbours_at_the_top_Å": "Se 2.45, Se 2.51, Ge 2.61, Se 2.62, As 2.66, Se 2.77, Ge 2.78", "next_site_eV": 2.27, "neighbours_there_Å": "Se 2.48, Se 2.54, Se 2.67, Ge 2.67, As 2.74, Se 2.81, Ge 2.84", "guest_moves_Å": 0.6, "film's_largest_move_Å": 2.0}, {"top_eV": 3.13, "top_is": "the highest point of a pull or a band, as no saddle converged", "neighbours_at_the_top_Å": "Se 2.46, As 2.49, Se 2.50, Ge 2.60, Se 2.71, Se 2.73, Ge 2.95", "next_site_eV": 2.23, "neighbours_there_Å": "Se 2.38, Se 2.47, Se 2.56, Ge 2.61, As 2.65, Se 2.72", "guest_moves_Å": 1.5, "film's_largest_move_Å": 2.3}], "film's_bonds_changed_at_the_end": {"broken": {"As–Ge": 1, "As–As": 1, "Ge–Se": 4}, "made": {"As–Se": 3, "As–Ge": 1, "Ge–Se": 2}}, "lasting_change_in_the_film_eV": 0.57}}}, "doubts": ["Some of these results are doubtful; see the notes after them."], "notes_on_the_results": {"doubts": ["At the lowest site in cell 1, in r²SCAN, r²SCAN+rVV10, PBEsol, HSE06 and DD-PBE0, a hole lies in the film, or in a new bond between its anions.", "In cell 1 the guest leaves the film damaged, so a lower way probably exists, which may be a collective one.", "At the lowest site in cell 2, in r²SCAN, r²SCAN+rVV10 and PBEsol, a hole lies in the film, or in a new bond between its anions.", "At the lowest site in cell 2, in HSE06 and DD-PBE0, much of the spin lies in the film, away from the guest.", "At the lowest site in cell 2, the guest binds to or undoes a flaw of the cell's own (Se with 1 bonds, Se with 3 bonds), which may hold some of the charge, and may be rarer in a real film."]}, "run_times": ["further relaxations at one charge, in r²SCAN at the searches' cutoff, in our DFT code, 2 runs (101 atoms): 403 to 426 s each on one H100.", "a stretch of the search for hops, in r²SCAN at the searches' cutoff, in our DFT code, 5 runs (101 atoms): 950 to 2,109 s each on one H100.", "searches for saddles and their ends with a learned potential, and not DFT, 4 runs (101 atoms): 710 to 815 s each on one shared H100.", "saddles from proposed paths, in r²SCAN at the searches' cutoff, in our DFT code, 2 runs (101 atoms): 419 to 959 s each on one H100.", "bands that could complete a lower chain, in r²SCAN at the searches' cutoff, in our DFT code, 3 runs (101 atoms): 131 to 164 s each on one H100.", "single points in r²SCAN, with the search for lower states, in our DFT code, 8 runs (100 to 101 atoms): 340 to 4,312 s each on 8 vCPUs (AMD EPYC 9755).", "single points in r²SCAN, then r²SCAN+rVV10, then PBEsol, with the search for lower states, in our DFT code, 5 runs (101 atoms): 853 to 1,923 s each on 8 vCPUs (AMD EPYC 9755).", "single points in HSE06, then DD-PBE0, with the search for lower states, in our DFT code, 5 runs (101 atoms): 39 to 97 s each on one H100.", "relaxations of the film with the guest taken out, in r²SCAN at the searches' cutoff, in our DFT code, 2 runs (100 atoms): 1,088 to 1,821 s each on 4 vCPUs (AMD EPYC 9755)."]}